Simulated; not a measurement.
{"formula": "Sn2SeS3", "space_group": "R-3m", "property": "spin–orbit splittings at the band edges", "method": {"name": "r²SCAN with spin–orbit coupling", "program": "dft", "known_error": "In our tests on 11 semiconductors with no atom heavier than tellurium, r²SCAN's split-off energies were typically 5% under the measured ones (in Carrier and Wei, arXiv:cond-mat/0403409), while its gaps are usually too narrow, and its spin splittings have had only one test against measurement (Sakano et al., arXiv:1205.3005)."}, "notes": ["The bands, and so the gap, were made self-consistent with spin–orbit coupling, with no atom moved.", "The crystal has an inversion, which with time reversal keeps every level twofold, so no band's spins are split.", "The remaining notes are on the crystal's structure and ground state.", "The gap in r²SCAN+rVV10 is typically 20 to 30% too narrow, by our tests."], "structure": {"cell": {"a": 7.4, "c": 18.388}, "sites": [["Sn", "3a", 0, 0, 0], ["Sn", "9e", 0.5, 0, 0], ["Se", "6c", 0, 0, 0.2453], ["S", "18h", 0.1662, 0.8338, 0.5879]], "relaxed_in": "r²SCAN+rVV10", "starting_structure": "a calculated one from the Alexandria database"}, "values": {"r²SCAN_gap_without_the_coupling_eV": 1.13, "r²SCAN_gap_with_the_coupling_eV": 1.08, "valence_top_at": "Γ", "conduction_bottom_at": "Γ", "valence_spin_splitting_meV": 0, "valence_spin_splitting_coefficient_α_eV_Å": 0, "conduction_spin_splitting_meV": 0, "conduction_spin_splitting_coefficient_α_eV_Å": 0}, "ground_state": {"method": "r²SCAN+rVV10", "program": "dft", "energy_above_hull_meV_per_atom": 8, "magnetic_order": "none"}, "notes_on_the_results": {"notes": ["Without the coupling, the conduction edge at Γ has three levels within 186 meV. With it, the second pair of levels there lies 22 meV higher than the first, and the third 196 meV higher. The closest fit to one threefold level has a split-off energy of 31 meV. That doesn't count as a value, since unrelated levels can fit so small an energy by chance.", "Without the coupling, the valence edge isn't a threefold level that lies clear of the other bands, so it gets no split-off energy."]}, "run_times": {"this_property": ["r²SCAN single point, 2 runs (12 atoms): 7 s (3×3×3 k-mesh) and 13 s (5×5×5 k-mesh) on 4 vCPUs (AMD EPYC).", "r²SCAN single point with band energies, 2 runs (12 atoms, 3×3×3 k-mesh): 10 s (bands at 11 k-points) and 14 s (bands at 32 k-points) on 4 vCPUs (AMD EPYC).", "r²SCAN+SOC single point with band energies (12 atoms, 3×3×3 k-mesh, with a search for the band edges over many further k-points): 9 s on 16 vCPUs (AMD EPYC).", "Together these used 5.3 vCPU-minutes."]}}